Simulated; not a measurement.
{"fragment": "SiCl4", "formula": "SiCl4", "covered_by": "CH3O*, 6 in the cell, or 3.9 a nm²", "face": "NbSi₂(10-12)", "about": "Part of a network of reactions for the thermal atomic layer deposition of NbSi2 on itself. The slab was cut from the crystal at rev-vdW-DF2's lattice (a = 4.810, c = 6.607 Å), and is 7.6 Å thick, with its lowest 52% of atoms held and Si outermost. In rev-vdW-DF2 it had the lowest surface energy, by only 1 to 3%, of 24 endings of 6 low-index faces that aren't polar, each in its smallest cell, at chemical potentials midway between those of the film's equilibria with its two neighbouring solids. In rev-vdW-DF2's tests of this slab with Cl, CO and an adatom, a finer k-mesh than the energies' moved an energy of adsorption by up to 0.006 eV (0.5%), a wider cell (where the site was the same) by 0.01 eV (1.0%), and more held layers by 0.03 eV (2.5%), where the percentages are of those energies' mean size.", "method": "Plane-wave PAW DFT in our DFT code. rev-vdW-DF2 made the structures and vibrations, from starts that learned potentials proposed, and r²SCAN+rVV10, optB88-vdW and RPBE are single points on those structures. optB88-vdW is close kin to rev-vdW-DF2, so their agreement shows little. RPBE has no dispersion, so it binds large fragments too weakly, to the slab and to each other. A star marks what is adsorbed. Energies are electronic, with no zero-point energy unless they say so. PET-MAD ran with D3 dispersion. The slab is Nb27Si60, with its lowest 45 atoms held, in a cell of 1.53 nm² by 27.5 Å, with a dipole correction. Its k-mesh is 2×2 shifted for structures and 3×3 shifted for energies, which are extrapolated from a Gaussian smearing of 0.2 eV. Each energy had a search for lower electronic states. rev-vdW-DF2's also tested for a magnet, and the other methods have spin only where it found one. In a bond or a structure the slab's atoms are marked (s) and the layer's (l), and z is from the slab's highest atom under the layer alone. Atoms count as bonded within 1.22 times the sum of their covalent radii plus 0.1 Å, and hollows of different stacking aren't told apart. Wavenumbers are with the slab held still, so by the reduced mass the stretch of a bond to one of its atoms is too low, by up to about half where that atom is much the lighter. The layer is held still too, so the stretch of a heavy atom's bond to one of its light atoms can be several times too low. The layer's copies are spectators, and whatever the equation names is added to them. Every structure has that same count, which stay whole on the slab but are arranged anew, and its energy is taken against the layer alone, as its own search arranged it, which needn't be the lowest way. What is added can squeeze the spectators into the rest of a small cell, which can cost more than on a wide face at this coverage. Only a metal atom that is added, bare or in a complex, may bond to spectators, and not if one of its ligands is their like. Any other bond to one counts as another species, and so as another step. Whether such a layer would form, or last at a process's temperature, isn't tested here.", "the_layer_alone_in_rev-vdW-DF2": {"copies_by_their_bonds": {"O to 1 Nb and 1 Si": 6}}, "known_errors": ["Against 9 binding energies of H, O and small molecules on Ru, Rh and Ir, derived from measurements, the mean absolute error was 0.33 eV (29% of the mean size) in rev-vdW-DF2, 0.49 (43%) in r²SCAN+rVV10, 0.33 (29%) in optB88-vdW and 0.29 (25%) in RPBE. In rev-vdW-DF2, all of them were too strong. RPBE's error is mostly that of NH₃ and two alkanes, which it binds too weakly or not at all. In rev-vdW-DF2, 7 differences between them of over 0.2 eV (0.61 on average) were 25% off, and 100% had the right sign. So rev-vdW-DF2 missed our pass mark (0.2 eV and 25%, with differences under 50% off and 85% right in sign). Trends between faces are barely tested. No measured case had a halogen, a precursor or a large ligand, or was on Mo or a compound.", "That check is of clean faces. Among spectators only two values were checked, water's binding among O on Ru and CO's barrier to burning among O on Rh (with 0.44 of a layer, against the measured 0.5), and the mean absolute error was 0.18 eV (20% of the mean size) in rev-vdW-DF2, 0.33 (37%) in r²SCAN+rVV10, 0.18 (21%) in optB88-vdW and 0.27 (30%) in RPBE. These are too few for a pass.", "A lower arrangement may exist. A fragment that is no step's reactant has seldom had such a start.", "Of 161 random states and tops on covered faces, a search twice as long from another seed found one lower by over 0.1 eV for 29 (18%), by 1.12 eV at most, and only a higher one for 25. It found one for 1 of the 2 that had none.", "In 14 random cases with no spin in the narrower cells, VASP's r²SCAN+rVV10 gave the saddles' heights over their two ends within 0.008 eV of this program's on average (1.0% of their mean size), and 0.04 eV at worst."], "search": "The learned potential PET-MAD relaxed 56 starts, and then 32 changes to the lowest. The starts brought the free molecule down onto the layer or into a hole in it, or took its poses from the clean face, so a lower form may lie behind a barrier. Another learned potential relaxed the lowest again. DFT relaxed 4 of the proposed structures.", "reaction": "SiCl4(g) → SiCl4*", "its_energy_eV": {"covered": {"rev-vdW-DF2": -0.4, "r²SCAN+rVV10": -0.42, "optB88-vdW": -0.55, "RPBE": 0.24, "range": "0.79 eV, 196% of their mean size (0.15 eV without RPBE)", "signs": "differ, but only by RPBE's"}, "clean": {"rev-vdW-DF2": -0.41, "r²SCAN+rVV10": -0.41, "optB88-vdW": -0.52, "RPBE": 0.22}}, "rise_from_the_clean_face_eV": {"rev-vdW-DF2": 0.01, "r²SCAN+rVV10": -0.01, "optB88-vdW": -0.03, "RPBE": 0.02, "range": "0.05 eV, of values near zero (0.04 eV without RPBE)", "signs": "too near zero to tell"}, "in_rev-vdW-DF2": {"bonded": "it lies clear of the slab", "bonded_on_the_clean_face": "no bond to the slab", "bonds_to_the_slab_Å": "none, and the nearest contact is 3.61 Å", "own_bonds_Å": {"Cl1–Si2": 2.04, "Si2–Cl3": 2.04, "Si2–Cl4": 2.04, "Si2–Cl5": 2.04}, "bader_charge_e": -0.05, "bader_charges_e": {"Cl1": -0.73, "Si2": 2.85, "Cl3": -0.72, "Cl4": -0.73, "Cl5": -0.72}, "work_function_eV": {"the_layer_alone": 3.12, "with_it": 3.24}, "wavenumbers_cm-1": "14 18 28 32 33 42 138 142 203 206 208 386 579 581 585", "to_the_nearest_spectators_Å": ["Cl4–H(l) 2.92", "Cl4–H(l) 2.98", "Cl1–H(l) 3.20"], "structure_Å": "Cl1 0.00 0.00 3.55; Si2 -1.43 -1.07 4.53; Cl3 -0.54 -2.57 5.59; Cl4 -2.75 -1.85 3.20; Cl5 -2.41 0.18 5.82; H(l) -2.91 0.97 2.46; H(l) -0.60 -3.29 1.73; H(l) 2.58 0.32 1.68"}, "run_times": ["a search for a fragment's layers with the learned potential PET-MAD (197 atoms): 9,747 s on 16 vCPUs (AMD EPYC).", "anneals by molecular dynamics, and relaxations with a learned potential, and not DFT (117 atoms): 45 s on one shared H100.", "relaxations with a learned potential, and not DFT, 2 runs (117 to 122 atoms): 1 to 4 s each on one shared H100.", "rev-vdW-DF2 relaxation of a slab in our DFT code, 8 runs (117 to 122 atoms): 150 to 494 s each on 16 vCPUs (AMD EPYC, Intel Xeon).", "rev-vdW-DF2 single point on a slab in our DFT code, with a search for lower electronic states, 4 runs (117 to 122 atoms): 43 to 436 s each on 16 vCPUs (AMD EPYC, Intel Xeon).", "a search for a fragment's poses with the learned potential PET-MAD (92 atoms): 521 s on 16 vCPUs (AMD EPYC).", "a search for a fragment's poses among spectators with the learned potential PET-MAD (122 atoms): 382 s on 16 vCPUs (AMD EPYC).", "r²SCAN+rVV10 single point on a slab in our DFT code, with a search for lower electronic states, 2 runs (117 to 122 atoms): 255 to 428 s each on 16 vCPUs (AMD EPYC, Intel Xeon).", "optB88-vdW single point on a slab in our DFT code, with a search for lower electronic states, 2 runs (117 to 122 atoms): 69 to 134 s each on 16 vCPUs (AMD EPYC, Intel Xeon).", "RPBE single point on a slab in our DFT code, with a search for lower electronic states, 2 runs (117 to 122 atoms): 55 to 57 s each on 16 vCPUs (AMD EPYC).", "rev-vdW-DF2 force constants of an adsorbate by finite differences in our DFT code (122 atoms): 1,381 s on 16 vCPUs (Intel Xeon)."]}